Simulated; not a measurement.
{"formula": "Na3Ga3GeO8", "space_group": "R-3m", "property": "orbital make-up of the electronic states", "method": {"name": "r²SCAN, with Löwdin's projections of the states", "program": "our DFT code", "known_error": "In our tests on 61 crystals, our DFT code and VASP agreed within 0.05 eV on a centre and 1 point on a share nine times in ten, but another choice of orbitals often changes a share by 10 to 60% of itself, and typically moves a centre by 0.1 eV, or by 0.3 for an early metal's d and 0.7 for a metal's p."}, "notes": ["Our DFT code projects the states on free atoms' orbitals, made orthogonal by Löwdin's method, and our own script averages over energy, so counts and shares are approximate.", "A shell's centre is the mean energy of the middle 80% of its filled states, over all its element's atoms, and its marks are the means around their 10% and 90% points. Its count includes its share of the bonds, so a formally empty shell has one too.", "What a shell has below the lowest energy that is counted, as in the 2s bands of N, O and F, is left out, so its count can be short.", "Energies are from the valence-band top, and states are counted down to −12 eV, or −17 for Ga 4s and Ge 4s. A shell may have gaps between its marks, so its centre is a mean and needn't be a level. Weight in a distant band can pull a mark far out, and the centre too.", "The shares of the highest filled and the lowest empty state are means over any states that are degenerate with them. Those within 0.3 eV can differ, since a flatter band nearby can outweigh that state.", "The remaining notes are on the crystal's structure and ground state.", "The gap in r²SCAN is typically 20 to 30% too narrow, by our tests."], "caution": "Some of these results are doubtful; see the notes after them.", "values": {"filled_shells": {"Ga 4s": {"electrons_per_atom": 0.5, "centre_eV": -4.99, "lower_mark_eV": -6.1, "upper_mark_eV": -3.7}, "Ga 4p": {"electrons_per_atom": 0.7, "centre_eV": -3.0, "lower_mark_eV": -4.5, "upper_mark_eV": -1.3}, "Ge 4s": {"electrons_per_atom": 0.6, "centre_eV": -6.64, "lower_mark_eV": -6.9, "upper_mark_eV": -5.7}, "Ge 4p": {"electrons_per_atom": 1.0, "centre_eV": -3.61, "lower_mark_eV": -4.6, "upper_mark_eV": -2.1}, "O 2p": {"electrons_per_atom": 5.0, "centre_eV": -1.86, "lower_mark_eV": -4.8, "upper_mark_eV": -0.2}}, "shares_within_0.3_eV_of_the_valence_band_top_percent": {"O 2p": 97, "the rest": 3}, "shares_within_0.3_eV_of_the_conduction_band_bottom_percent": {"Ga 4s": 14, "O 2p": 9, "Ge 4s": 7, "the rest": 70}, "shares_of_the_highest_filled_state_percent": {"O 2p": 97, "the rest": 3}, "shares_of_the_lowest_empty_state_percent": {"Ga 4s": 14, "Ge 4s": 7, "O 2p": 6, "the rest": 74}}, "structure": {"cell": {"a": 5.874, "c": 16.252}, "sites": [["Na", "9d", 0.5, 0, 0.5], ["Ga", "9e", 0.5, 0, 0], ["Ge", "3a", 0, 0, 0], ["O", "6c", 0, 0, 0.2695], ["O", "18h", 0.1592, 0.8408, 0.0632]], "relaxed_in": "r²SCAN", "starting_structure": "a calculated one from the Alexandria database"}, "ground_state": {"method": "r²SCAN", "program": "our DFT code", "energy_above_hull_meV_per_atom": 10, "magnetic_order": "none"}, "notes_on_the_results": {"notes": ["The rest of the states lies in shells that aren't named, such as most elements' outer s, or in no orbital, as between the atoms. At the conduction-band bottom it is so large that the named shells are a poor description. Most metals' empty p shells aren't projected on, so their neighbours' counts and shares take in part of that weight."]}, "run_times": {"this_property": ["Our DFT code, r²SCAN single point with density of states (15 atoms, 5×5×5 k-mesh, 12×12×12 k-mesh for the density of states): 20 s on 16 vCPUs (Intel Xeon)."]}}